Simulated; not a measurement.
{"step": "cyclo[C(CHC)CHCHCHCH]* → CHCHCHCHCCHC*", "face": "Ni(111)", "about": "Part of a network of reactions for the thermal atomic layer deposition of Ni on itself. The slab was cut from the crystal at rev-vdW-DF2's lattice (a = 3.497 Å), and is 6.1 Å thick, with its lowest 50% of atoms held. It's a magnet in rev-vdW-DF2, with up to 0.7 μB on an atom, and the learned potentials that proposed its structures take no spin. In rev-vdW-DF2's tests of this slab with Cl, CO and an adatom, a finer k-mesh than the energies' moved an energy of adsorption by up to 0.01 eV (0.8%), a wider cell (where the site was the same) by 0.007 eV (0.4%), and more held layers by 0.01 eV (0.6%), where the percentages are of those energies' mean size. r²SCAN+rVV10 makes the clean slab a stronger magnet than rev-vdW-DF2 does (0.81 μB an atom against 0.65), and can stand apart on it: counted from CH₄ and H₂, it puts a C atom 0.48 eV higher, against at most 0.13 on the pure metals without spin.", "method": "Plane-wave PAW DFT in our DFT code. rev-vdW-DF2 made the structures and vibrations, from starts that learned potentials proposed, and r²SCAN+rVV10, optB88-vdW and RPBE are single points on those structures. optB88-vdW is close kin to rev-vdW-DF2, so their agreement shows little, and RPBE has no dispersion, so it binds large fragments too weakly. A star marks what is adsorbed. Each fragment is alone in its cell on a clean face, where a film that grows is crowded and rough. Energies are electronic, with no zero-point energy unless they say so. The slab is Ni64, with its lowest 32 atoms held, in a cell of 0.85 nm² by 22.5 Å, with a dipole correction. Its k-mesh is 2×2 shifted for structures and 3×3 shifted for energies, which are extrapolated from a Gaussian smearing of 0.2 eV. Each energy had a search for lower electronic states. rev-vdW-DF2's also tested for a magnet, and the other methods have spin only where it found one. Wavenumbers are with the slab held still, so by the reduced mass the stretch of a bond to one of its atoms is too low, by up to about half where that atom is much the lighter. Reactants and products are each at their lowest found, and apart, from runs that aren't among those timed here. Atoms count as bonded within 1.22 times the sum of their covalent radii plus 0.1 Å, and hollows of different stacking aren't told apart.", "search": "The learned potential PET-MAD began 18 scans and 40 guesses with the bonds half made, and refined the lowest, which it also tried at 24 other places. Another learned potential climbed from 32 copies of the lowest tops. DFT tried 2 of the lowest paths, and a lower one may exist. Moves between sites and conformers are taken to be faster than the step. One calculator jumped between all these structures, which is the likely cause of any warning on its trajectory's energy.", "known_errors": ["Against 15 barriers of small molecules on Ru, Rh, Ir and NiAl, derived from measurements (three are those of functionals that match molecular beams, one of them RPBE), the mean absolute error was 0.41 eV (46% of the mean size) in rev-vdW-DF2, 0.50 (55%) in r²SCAN+rVV10, 0.35 (39%) in optB88-vdW and 0.16 (18%) in RPBE. On average rev-vdW-DF2 put the 7 from the gas 0.56 eV (77%) too low, the 5 splittings on the surface 0.29 eV (31%) too low and the 3 recombinations 0.28 eV (22%) too high. In rev-vdW-DF2, 29 differences between them of over 0.2 eV (0.87 on average) were 58% off, and 86% had the right sign. So rev-vdW-DF2 missed our pass mark (0.2 eV and 25%, with differences under 50% off and 85% right in sign). RPBE met it. Trends between faces are barely tested. No measured case had a halogen, a precursor or a large ligand, or was on Mo or a silicide.", "A random 162 steps were searched again on PET-MAD alone, about three times as hard and from another seed. In rev-vdW-DF2 its top was over 0.1 eV lower (about 14% of a typical barrier) in 24, and that much higher in 11. Only 10 of the lower ones were converged saddles that lead to the products, and those were at most 0.5 eV lower.", "As a test of the program alone, VASP made r²SCAN+rVV10 single points on the same structures for 1099 steps of smaller fragments without spin. Its barriers differed from our DFT code's by a mean 0.004 eV (0.6% of their mean size), and by at most 0.03."], "outcome": "The top is a saddle that was converged on DFT's forces, with a negative curvature along its mode. DFT relaxations from its two sides gave the structures before and after it. Those could stop at 0.05 eV/Å, so either may be a shelf and no true minimum.", "top_above_the_reactants_eV": {"rev-vdW-DF2": 0.86, "r²SCAN+rVV10": 0.95, "optB88-vdW": 0.94, "RPBE": 0.96, "range": "0.10 eV, 11% of their mean size (0.09 eV without RPBE)"}, "reaction_energy_eV": {"rev-vdW-DF2": 0.61, "r²SCAN+rVV10": 0.55, "optB88-vdW": 0.67, "RPBE": 0.71, "range": "0.16 eV, 25% of their mean size (0.12 eV without RPBE)", "signs": "agree"}, "rates": {"about": "By transition-state theory, at kT/h over the highest in free energy of the top and the two sides, with no tunnelling, diffusion or count of equivalent paths. Where two fragments meet, a constant is per site, and is to be multiplied by both coverages. The adsorbate's atoms vibrate harmonically on a rigid slab, with imaginary modes and those under 50 cm⁻¹ raised to that, which understates the entropy of what is loosely bound.", "°C": [200, 300, 400], "forward": {"rev-vdW-DF2_zero_point_change_to_the_top_eV": -0.08, "rev-vdW-DF2_prefactor_over_the_top_at_300_°C_per_s": "7.2e+12", "log10_rate_constant_per_s": {"rev-vdW-DF2": [4.5, 6.0, 7.1], "r²SCAN+rVV10": [3.5, 5.2, 6.4], "optB88-vdW": [3.7, 5.3, 6.5], "RPBE": [3.5, 5.2, 6.4], "range": [1.0, 0.8, 0.7], "range_without_RPBE": [1.0, 0.8, 0.7]}}, "backward": {"rev-vdW-DF2_zero_point_change_to_the_top_eV": -0.02, "rev-vdW-DF2_prefactor_over_the_top_at_300_°C_per_s": "1.1e+13", "log10_rate_constant_per_s": {"rev-vdW-DF2": [10.5, 11.0, 11.3], "r²SCAN+rVV10": [8.9, 9.6, 10.2], "optB88-vdW": [10.3, 10.8, 11.2], "RPBE": [10.6, 11.0, 11.4], "range": [1.7, 1.4, 1.2], "range_without_RPBE": [1.6, 1.4, 1.1]}}}, "in_rev-vdW-DF2": {"apart": {"cyclo[C(CHC)CHCHCHCH]*": "C to 3 Ni; C to 1 Ni (×6)", "CHCHCHCHCCHC*": "C to 3 Ni (×3); C to 1 Ni (×4)"}, "along_the_path": {"before": {"eV_against_the_top_on_the_structures_mesh": -0.86, "parting_C4–C11_Å": 1.45, "bonded": "C to 3 Ni; C to 1 Ni (×6)"}, "top": {"eV_against_the_top_on_the_structures_mesh": 0.0, "parting_C4–C11_Å": 2.02, "bonded": "C to 3 Ni (×2); C to 1 Ni (×3); C to 2 Ni (×2)"}, "after": {"eV_against_the_top_on_the_structures_mesh": -0.22, "parting_C4–C11_Å": 2.57, "bonded": "C to 3 Ni (×3); C to 1 Ni (×3); C to 2 Ni"}}, "at_the_top": {"bonds_to_the_slab_Å": {"C1–Ni(s)": [1.83, 1.84, 1.92], "C2–Ni(s)": [2.07], "C4–Ni(s)": [1.93, 2.32, 2.32], "C5–Ni(s)": [2.03], "C7–Ni(s)": [2.01], "C9–Ni(s)": [2.19, 2.23], "C11–Ni(s)": [1.9, 2.07]}, "own_bonds_Å": {"C1–C2": 1.42, "C2–C4": 1.44, "C4–C5": 1.45, "C5–C7": 1.46, "C7–C9": 1.45, "C9–C11": 1.45}, "bader_charge_e": -0.97, "bader_charges_e": {"C1": -0.44, "C2": -0.07, "C4": -0.18, "C5": -0.1, "C7": -0.1, "C9": -0.12, "C11": -0.27}, "work_function_eV": {"clean": 5.33, "with_it": 4.22}, "d_band_centre_of_the_bonded_atoms_when_clean_eV": -1.46, "moment_of_the_cell_μB": {"clean": 41.45, "with_it": 38.17}, "largest_move_of_a_slab_atom_Å": 0.16, "wavenumbers_cm-1": "371i 66 177 220 304 342 371 427 454 481 511 520 556 610 726 742 753 766 804 871 919 979 1017 1076 1111 1119 1170 1273 1292 1323 1343 2989 3004 3019 3026 3071", "structure_Å": "C1 0.00 0.00 1.21; C2 0.31 -1.13 2.01; H3 -0.33 -1.46 2.84; C4 1.48 -1.90 1.64; C5 1.76 -3.26 2.02; H6 1.07 -3.83 2.66; C7 3.18 -3.58 2.06; H8 3.53 -4.46 2.59; C9 4.04 -2.42 1.93; H10 4.98 -2.42 2.49; C11 3.37 -1.17 1.59; H12 3.42 -0.30 2.26; Ni(s) -1.34 0.71 0.16; Ni(s) -0.16 -1.52 0.04; Ni(s) 1.13 0.79 0.01; Ni(s) 1.16 -3.62 0.11; Ni(s) 2.34 -1.37 0.00; Ni(s) 3.65 -3.64 0.11; Ni(s) 4.81 -1.44 0.13"}}, "run_times": ["a search for a fragment's poses with the learned potential PET-MAD (76 atoms): 679 s on 16 vCPUs (Intel Xeon).", "a search for a step's saddles with the learned potential PET-MAD (76 atoms): 1,482 s on 16 vCPUs (Intel Xeon).", "rev-vdW-DF2 search for a saddle and its ends in our DFT code, with the learned potential PET-MAD choosing the steps (76 atoms): 1,534 s on 16 vCPUs (Intel Xeon).", "rev-vdW-DF2 relaxation of a slab in our DFT code (64 atoms): 78 s on 16 vCPUs (AMD EPYC).", "rev-vdW-DF2 single point on a slab in our DFT code, with a search for lower electronic states, 3 runs (64 to 76 atoms): 145 to 655 s each on 16 vCPUs (AMD EPYC, Intel Xeon).", "r²SCAN+rVV10 single point on a slab in our DFT code, with a search for lower electronic states, 2 runs (64 to 76 atoms): 550 to 1,177 s each on 16 vCPUs (Intel Xeon).", "optB88-vdW single point on a slab in our DFT code, with a search for lower electronic states, 2 runs (64 to 76 atoms): 158 to 167 s each on 16 vCPUs (AMD EPYC).", "RPBE single point on a slab in our DFT code, with a search for lower electronic states, 2 runs (64 to 76 atoms): 316 to 350 s each on 16 vCPUs (Intel Xeon).", "searches for saddles and their ends with a learned potential, and not DFT (76 atoms): 14 s on one shared H100.", "rev-vdW-DF2 force constants of an adsorbate by finite differences in our DFT code, 2 runs (76 atoms): 1,051 to 1,457 s each on 16 vCPUs (AMD EPYC, Intel Xeon)."]}